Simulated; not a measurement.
{"formula": "Ba2MnPt3Sb4", "space_group": "P-4m2", "property": "magnetocrystalline anisotropy and orbital moments", "method": {"name": "r²SCAN with spin–orbit coupling, in the projected form, by second variation, summed by tetrahedra", "program": "dft", "known_error": "On 20 ferromagnetic metals in our tests, given their measured structures and orders, it had the measured easy direction for 16 and the anisotropy constant within a factor of two for 10, but another order can reverse its sign. r²SCAN has no unique form for spins that can tilt. On 60 random magnets with small cells, in the DFT code but with smearing, older PAW data and coarser k-meshes, the spin–orbit part in its multicollinear form, which we trust less, differed from the projected form's by a median of 21%, and had the other sign for 6. In the projected form, second variation came within 10% of self-consistent runs for 56 of the 58 of those that had both."}, "notes": ["These values belong to the calculated collinear order, which may well not be the real one, and another order would have others.", "With so heavy an element, second variation can be a third off a self-consistent result.", "The anisotropy is for 0 K, and includes the dipolar energy. We haven't tested the orbital moments against measurements.", "An element's sites are numbered as they come in the structure.", "The remaining notes are on the crystal's structure and ground state.", "r²SCAN+rVV10 can give a metal moments that are too large, or that the real one lacks, and can choose the wrong order."], "caution": "Some of these results are doubtful; see the notes after them.", "structure": {"cell": {"a": 4.719, "c": 10.907}, "sites": [["Ba", "2g", 0, 0.5, 0.2503], ["Mn", "1a", 0, 0, 0], ["Pt", "1b", 0.5, 0.5, 0], ["Pt", "2g", 0, 0.5, 0.6184], ["Sb", "1c", 0.5, 0.5, 0.5], ["Sb", "1d", 0, 0, 0.5], ["Sb", "2g", 0, 0.5, 0.8683]], "relaxed_in": "r²SCAN+rVV10", "starting_structure": "a calculated one from the Alexandria database"}, "values": {"anisotropy_constant_MJ_per_m3": -0.055, "anisotropy_energy_meV_per_magnetic_atom": -0.083, "easy_plane_at_right_angles_to": "c", "direction_is_clear_of_the_k_point_error": false, "spin_magnetisation_T": 0.2, "orbital_moments_μB": {"spins along c": {"Mn": 0.012, "Pt1": 0.002, "Pt2": -0.002, "Sb3": 0.003}, "spins along [110]": {"Mn": 0.023, "Pt1": -0.011, "Pt2": 0.008, "Sb3": 0.003}}}, "ground_state": {"method": "r²SCAN+rVV10", "program": "dft", "energy_above_hull_meV_per_atom": 45, "magnetic_order": "ferromagnetic", "kind_of_order_is_decided_in_this_method": false}, "notes_on_the_results": {"notes": ["Spin–orbit coupling is added to the collinear state by second variation. In r²SCAN the spin moments within atomic spheres are Mn 4.13, Sb3 −0.06 μB.", "The spins come out lying in the plane at right angles to c. Along c they cost 0.083 meV per magnetic atom more, so K = −0.055 MJ/m³, to within about 0.135 from the k-points and how they are summed. K is too near its error, so which direction is easier isn't settled.", "In meV per magnetic atom, the energy along [110] less that along c is made of +0.155 from spin–orbit coupling in second variation with smearing, −0.205 from removing the smearing and −0.034 from the dipolar fields between the atoms (without a sample's shape). Half the change in each element's spin–orbit energy is Ba −0.026, Mn +0.019, Pt +0.024, Sb +0.044. That splits what two elements cause together equally between them, and would add up to the first part if second order were exact. Here the shares add up to +0.061, which is far from it, so they are at best a rough guide to which element causes the anisotropy.", "Orbital moments are means over a site's atoms, projected on orthogonalised (Löwdin) atomic orbitals, in second variation, and positive where parallel to the atom's spin.", "The anisotropy field 2|K|/M would be 0.69 T, but no field, magnetic hardness or energy product is given as a value, since K's sign isn't settled.", "The dipolar part is summed over the spin density of the run without spin–orbit coupling. It leaves out each atom's field on itself, taking an atom to be all the points that lie nearest to it. With touching spheres as the atoms, it would be −0.029 meV per magnetic atom, in place of −0.034.", "In its projected form, r²SCAN sees the spin density only along the direction that is being tested, so a tilt of the spins away from that direction has no exchange field.", "By the DFT code's own check, second variation's spin–orbit part may be off even in sign, through terms of higher order in the coupling or too coarse a k-mesh.", "The finest k-mesh has 5,832 points. The directions' energies are summed on it by tetrahedra, which have no smearing but converge more slowly with the k-mesh. The density, the spin and orbital moments and the elements' shares have a Gaussian smearing of 0.1 eV. The PAW data and the cutoff, of 627 eV, are the defaults of the DFT code.", "The remaining notes are on the crystal's structure and ground state.", "The magnetic order is undecided, since the lowest states are too close to rank with confidence."]}, "run_times": {"this_property": ["r²SCAN single point (10 atoms, 216 k-points, spin-polarised): 71 s on 4 vCPUs (Intel Xeon).", "NumPy and SciPy, dipolar sum over the spin density: 8 s on 4 vCPUs (Intel Xeon).", "r²SCAN single point with force-theorem magnetic anisotropy, continued from the converged state, 2 runs (10 atoms, 216 k-points, spin-polarised): 8.1 min (1,728-point k-mesh for the non-self-consistent bands) and 19 min (5,832-point k-mesh for the non-self-consistent bands) on 4 vCPUs (Intel Xeon).", "Together these used 1.9 vCPU-hours."]}}